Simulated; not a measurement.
{"property": "how strain changes a hop's barrier", "host": "zinc-blende BN", "formula": "BN", "defect": "an interstitial Si", "symbol": "Si_i", "method": "Plane-wave PAW DFT, in a supercell of 256 sites with one k-point away from Γ, Gaussian smearing of 0.01 eV and no symmetry, at 0 K and without vibrations, dispersion or spin–orbit coupling. The starts are the lowest form and the highest saddle of the lowest path for long-range travel that a search with elastic bands had found in r²SCAN, without strain and with an older build. r²SCAN relaxed the atoms to 0.005 eV/Å without strain, and to 0.01 at each strain of the series. The saddle, to twice those forces, came from a minimum-mode search that tested its curvature and order once but not its ends, and was mostly followed by relaxations across that mode and our own Newton steps along it. HSE06 and PBEsol each moved the atoms again, without strain. Each method has its own lattice and elastic constants, and its cutoff's middle is 570 eV in r²SCAN, 510 eV in HSE06 and 510 eV in PBEsol. Each relaxed cell was searched for lower electronic states. A strained one starts from the unstrained structure and magnetic order, so another form may come lower under strain. Dipoles come from the stress less the perfect supercell's, averaged over the defect's own symmetry.", "known_error": "This kind missed its check against measurements. The main methods missed five measured migration volumes, all small, by 93% of their mean size on average. Only one was in a host with a gap, germanium, where r²SCAN has the right sign but over twice the size. No saddle's anisotropy was checked. A migration volume can depend on the supercell's size, mostly in oxides and Ge. In r²SCAN a larger supercell changed 13 of 77 migration volumes by over 10% and 0.5 Å³, with a median of 19% among those. Ten of them were among the 32 in oxides, and two among the five in Ge.", "definitions": "Strain and stress are positive in tension. The conventional cell's a lies along x and its b in the plane of x and y, and tensors are listed as xx, yy, zz, yz, xz and xy. The elastic dipole is minus the formation energy's slope in the strain, with the atoms' chemical potentials fixed. The relaxation volume is that energy's slope in the pressure, where 1 Å³ is 6.24 meV/GPa. It's the crystal's change of volume at a fixed number of sites. An atom's listed neighbours are only its nearest, and may leave out bonds that are over about a tenth longer. The barrier is the saddle's energy over the lowest form's, which needn't lie beside it, and leaves out the defect's formation. The migration dipole is the saddle's less the mean over the lowest form's orientations, and a positive migration volume means that pressure raises the barrier. Under biaxial strain the crystal is a film on the named plane with a free face, and under uniaxial stress a bar along the named direction with free sides, both by linear elasticity. Slopes are for the printed orientation under each equivalent plane or direction. The series takes at each sign the one that lowers the energy most, as if the defect could turn, and does so for the form and the saddle separately, so it gives the easiest copy of this hop, which needn't be enough for long-range travel. The barrier's slopes hold only while a strain splits the lowest form's orientations by less than kT.", "notes": ["In its lowest form the added Si has taken a site of B, and the lattice nearby has made room for the B that it ousted.", "This charge needn't be the stable one at a given Fermi level.", "The series changes the barrier by more than the margin at which the search met another saddle on this path. No such rival was strained, so at the larger strains this needn't be the barrier to travel.", "In r²SCAN the search for lower electronic states lowered the saddle by 0.23 eV, and the values are for that lower state."], "host_crystal": {"space_group": "F-43m", "a_b_c_Å": {"r²SCAN": [3.61, 3.61, 3.61], "HSE06": [3.596, 3.596, 3.596], "PBEsol": [3.606, 3.606, 3.606]}, "volume_per_atom_Å3": {"r²SCAN": 5.88, "HSE06": 5.81, "PBEsol": 5.86}, "bulk_modulus_GPa": {"r²SCAN": 390, "HSE06": 404, "PBEsol": 386}, "elastic_constants_in_r²SCAN_GPa": {"C11": 823, "C12": 174, "C44": 467}, "band_gap_eV": {"r²SCAN": 5.0, "HSE06": 5.8, "PBEsol": 4.29}, "gap_under_pressure_meV_per_GPa": {"r²SCAN": 3.3, "HSE06": 3.3, "PBEsol": 2.7}}, "lowest_form": {"charge": 0, "net_spin_μB": 0, "structure_in_r²SCAN": {"point_group_within_0.04_Å": "m", "in_words": "One Si has 4 N at 1.73 to 1.88 Å and 1 B at 1.94 Å, and lies 0.34 Å from a site of B, which in the perfect crystal has 4 neighbours at a mean 1.56 Å. One B lies between the sites, with 2 N at 1.41 to 1.44 Å and 1 B at 1.46 Å. One B lies between the sites, with 1 B at 1.46 Å, 2 N at 1.52 Å and 1 Si at 1.94 Å. A site of B, which in the perfect crystal has 4 neighbours at a mean 1.56 Å, is empty, with 4 N at 1.78 to 1.86 Å from its middle. The host's other largest moves are N by 0.49 Å.", "nearest_atoms_Å": ["B 0.73 0.48 -0.48", "B -0.67 0.19 -0.19", "Si -0.07 -1.12 1.12", "N 1.14 1.43 -1.43", "N 1.41 -0.42 0.42", "N -1.11 -0.53 -1.45", "N -1.11 1.45 0.53", "N -0.99 -0.36 2.38", "N -0.99 -2.38 0.36", "N 0.95 -2.24 2.24"]}, "Bader_charges_and_volumes_in_r²SCAN": "Si +3.12 e and 2.9 Å³; B +0.92 e and 4.0 Å³; B +0.77 e and 4.1 Å³; the perfect host's B +2.26 e and 1.5 Å³; the perfect host's N -2.26 e and 10.3 Å³", "elastic_dipole_eV": {"r²SCAN": [65.7, 33.2, 33.2, 6.0, -5.4, 5.4], "HSE06": [66.1, 33.8, 33.8, 5.9, -5.7, 5.7], "PBEsol": [62.9, 32.6, 32.6, 5.3, -5.3, 5.3]}, "relaxation_volume_Å3": {"r²SCAN": 18.1, "HSE06": 17.7, "PBEsol": 17.7}}, "saddle": {"charge": 0, "net_spin_μB": 0, "structure_in_r²SCAN": {"point_group_within_0.04_Å": "1", "in_words": "One Si lies between the sites, with 3 N at 1.73 to 1.81 Å and 3 B at 1.84 to 1.92 Å. One B lies between the sites, with 3 N at 1.33 to 1.47 Å, 1 B at 1.80 Å and 1 Si at 1.92 Å. One N has 1 B at 1.33 Å and 2 B at 1.48 Å, and lies 0.39 Å from a site of N, which in the perfect crystal has 4 neighbours at a mean 1.56 Å. A site of B, which in the perfect crystal has 4 neighbours at a mean 1.56 Å, is empty, with 2 N at 1.43 to 1.47 Å, 1 N at 1.66 Å and 1 N at 1.90 Å from its middle. The host's other largest moves are N by 0.57 Å, N by 0.54 Å, B by 0.36 Å and B by 0.34 Å. The largest moments, in μB, are -0.11 on B.", "nearest_atoms_Å": ["B 0.10 0.41 0.40", "N -1.15 0.72 0.70", "Si 0.94 -0.84 -0.80", "N 0.77 0.89 -0.81", "N 0.74 -0.79 0.92", "B -1.82 1.59 -0.29", "B -1.82 -0.28 1.57", "N -0.74 -1.29 -1.30", "B 0.22 1.70 1.66", "B 2.08 -2.27 -0.57", "B 2.09 -0.51 -2.29"]}, "Bader_charges_and_volumes_in_r²SCAN": "Si +2.95 e and 3.1 Å³; B +1.87 e and 2.0 Å³; N -2.17 e and 9.6 Å³", "elastic_dipole_eV": {"r²SCAN": [47.7, 52.4, 52.3, 43.2, -17.3, -13.6], "HSE06": [48.3, 52.6, 52.6, 42.9, -17.4, -13.1], "PBEsol": [46.6, 49.8, 50.0, 39.8, -15.8, -11.5]}, "relaxation_volume_Å3": {"r²SCAN": 20.9, "HSE06": 20.3, "PBEsol": 20.3}}, "hop": {"largest_moves_between_its_ends": "B by (0.1, 0.5, 1.2) Å and Si by (-1.1, -0.2, 0.0) Å", "barrier_eV": {"r²SCAN": 5.79, "HSE06": 5.97, "PBEsol": 5.29}, "migration_dipole_eV": {"r²SCAN": [3.7, 8.4, 8.3, 43.2, -17.3, -13.6], "HSE06": [3.7, 8.1, 8.0, 42.9, -17.4, -13.1], "PBEsol": [3.9, 7.1, 7.3, 39.8, -15.8, -11.5]}, "migration_volume_Å3": {"r²SCAN": 2.8, "HSE06": 2.6, "PBEsol": 2.5}, "slopes_of_the_barrier": {"meV_per_%_of_biaxial_strain": {"(0 0 1)": {"r²SCAN": -86, "HSE06": -82, "PBEsol": -76}, "(0 1 0)": {"r²SCAN": -84, "HSE06": -82, "PBEsol": -80}, "(1 0 0)": {"r²SCAN": -152, "HSE06": -145, "PBEsol": -126}}, "meV_per_%_of_strain_under_uniaxial_stress": {"[1 1 0]": {"r²SCAN": 92, "HSE06": 88, "PBEsol": 75}, "[1 -1 0]": {"r²SCAN": -178, "HSE06": -171, "PBEsol": -152}, "[1 0 -1]": {"r²SCAN": -214, "HSE06": -213, "PBEsol": -196}, "[0 1 1]": {"r²SCAN": -506, "HSE06": -499, "PBEsol": -457}, "[0 1 -1]": {"r²SCAN": 353, "HSE06": 352, "PBEsol": 330}, "[1 0 1]": {"r²SCAN": 130, "HSE06": 131, "PBEsol": 116}}}, "classical_rates_with_an_assumed_prefactor_of_1e13_per_s": {"at_400_°C": {"log10_of_hops_per_s": {"r²SCAN": -30.3, "HSE06": -31.7, "PBEsol": -26.6}, "factor_at_1_GPa_of_pressure": {"r²SCAN": 0.74, "HSE06": 0.75, "PBEsol": 0.76}, "range_of_the_methods_in_decades": 5.1}}}, "agreement_of_the_methods": "Each of the defect's volumes and slopes has 3 methods. Of the 12 that aren't close to zero, they agree on every sign, and their range is a median 10% of the largest size.", "series_in_r²SCAN": {"hydrostatic_pressure": {"volume_change_%": [-1.5, 0.0, 1.5], "pressure_GPa": [6.04, 0.0, -5.69], "lowest_form": {"change_in_formation_energy_meV": [668, 0, -652], "mean_distance_from_Si_to_its_4_nearest_N_Å": [1.77, 1.78, 1.79]}, "saddle": {"change_in_formation_energy_meV": [769, 0, -755], "mean_distance_from_Si_to_its_3_nearest_N_Å": [1.75, 1.758, 1.766]}, "barrier_eV": [5.89, 5.789, 5.686]}, "biaxial_strain_on_(0 0 1)_unless_another_is_named": {"strain_%": [-2.0, -1.0, 0.0, 1.0, 2.0], "stress_GPa": [-19.91, -9.59, 0.0, 8.9, 17.17], "volume_change_per_unit_strain": 1.58, "lowest_form": {"plane": ["(1 0 0)", "(1 0 0)", null, "(0 0 1)", "(0 0 1)"], "change_in_formation_energy_meV": [784, 389, 0, -843, -1673], "mean_distance_from_Si_to_its_4_nearest_N_Å": [1.762, 1.771, 1.78, 1.791, 1.801]}, "saddle": {"plane": ["(0 1 0)", "(0 1 0)", null, "(1 0 0)", "(1 0 0)"], "change_in_formation_energy_meV": [1557, 779, 0, -840, -1668], "mean_distance_from_Si_to_its_3_nearest_N_Å": [1.738, 1.748, 1.758, 1.762, 1.767]}, "barrier_eV": [6.561, 6.179, 5.789, 5.791, 5.794]}, "uniaxial_stress_along_[1 1 0]_unless_another_is_named": {"strain_%": [-1.0, 0.0, 1.0], "stress_GPa": [-9.6, 0.0, 8.99], "volume_change_per_unit_strain": 0.79, "lowest_form": {"direction": ["[0 1 -1]", null, "[1 1 0]"], "change_in_formation_energy_meV": [135, 0, -503], "mean_distance_from_Si_to_its_4_nearest_N_Å": [1.776, 1.78, 1.786]}, "saddle": {"direction": ["[0 1 -1]", null, "[0 1 1]"], "change_in_formation_energy_meV": [-4, 0, -852], "mean_distance_from_Si_to_its_3_nearest_N_Å": [1.754, 1.758, 1.758]}, "barrier_eV": [5.65, 5.789, 5.44]}}, "run_times": ["r²SCAN relaxation and search for lower states of the perfect supercell, in the DFT code (256 atoms): 100 s on 8 vCPUs (AMD EPYC).", "r²SCAN relaxation and search for lower states, in the DFT code (257 atoms): 170 s on 8 vCPUs (AMD EPYC 9755).", "r²SCAN relaxations and searches for lower states under strain of the perfect supercell, in the DFT code, 7 runs (256 atoms): 153 to 431 s each on 8 vCPUs (AMD EPYC).", "r²SCAN relaxations and searches for lower states under strain, in the DFT code (257 atoms): 1,214 s on 8 vCPUs (AMD EPYC 9755).", "r²SCAN saddle search and search for lower states, in the DFT code (257 atoms): 5,204 s on 8 vCPUs (AMD EPYC 9755).", "r²SCAN saddle searches and searches for lower states under strain, in the DFT code (257 atoms): 18,159 s on 8 vCPUs (AMD EPYC 9755).", "HSE06 relaxation and search for lower states of the perfect supercell, in the DFT code (256 atoms): 29 s on one H200.", "HSE06 relaxation and search for lower states, in the DFT code (257 atoms): 30 s on one H100.", "HSE06 saddle search and search for lower states, in the DFT code (257 atoms): 426 s on one H100.", "PBEsol relaxation and search for lower states of the perfect supercell, in the DFT code (256 atoms): 63 s on 8 vCPUs (AMD EPYC).", "PBEsol relaxation and search for lower states, in the DFT code (257 atoms): 99 s on 8 vCPUs (AMD EPYC 9755).", "PBEsol saddle search and search for lower states, in the DFT code (257 atoms): 1,703 s on 8 vCPUs (AMD EPYC 9755)."]}